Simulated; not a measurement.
{"formula": "NaSrYBr6", "space_group": "P-31c", "property": "band gap", "method": {"name": "HSE06, without phonons or spin–orbit coupling, but for the values that name the coupling", "program": "dft"}, "structure": {"cell": {"a": 7.405, "c": 12.643}, "sites": [["Na", "2b", 0, 0, 0], ["Sr", "2c", "1/3", "2/3", 0.25], ["Y", "2d", "2/3", "1/3", 0.25], ["Br", "12i", 0.0247, 0.3557, 0.6235]], "relaxed_in": "r²SCAN+rVV10", "starting_structure": "a calculated one from the Alexandria database"}, "values": {"band_gap_eV": 5.25, "gap_type": "indirect", "valence_top_at": "Γ", "conduction_bottom_at": "M", "least_direct_gap_eV": 5.4, "least_direct_gap_at": "M", "band_gap_with_spin_orbit_eV": 5.17}, "ground_state": {"method": "r²SCAN+rVV10", "program": "dft", "energy_above_hull_meV_per_atom": 23, "band_gap_eV": 4.49, "magnetic_order": "none"}, "notes_on_the_results": {"notes": ["The gap with spin–orbit coupling is HSE06's, less the 0.08 eV that the coupling takes from the gap in r²SCAN on this structure."], "on_the_method": {"known_error": "In our tests on ten ionic halides to which it gave 4 to 6 eV, HSE06 was 1.1 to 2.6 eV narrower than the measured band gap."}}, "run_times": {"this_property": ["HSE06 single point with band energies (18 atoms, 12 k-points, bands at 3 k-points): 28 s on 16 vCPUs (Intel Xeon).", "r²SCAN single point, 2 runs (18 atoms): 7 s (18 k-points) and 10 s (75 k-points) on 4 vCPUs (AMD EPYC).", "r²SCAN single point with band energies (18 atoms, 18 k-points, bands at 25 k-points): 8 s on 16 vCPUs (Intel Xeon).", "r²SCAN single point with band energies (18 atoms, 18 k-points, bands at 15 k-points): 27 s on 4 vCPUs (Intel Xeon).", "r²SCAN+SOC single point with band energies (18 atoms, 18 k-points, with a search for the band edges over many further k-points): 21 s on 16 vCPUs (Intel Xeon).", "Together these used 18 vCPU-minutes.", "Of these, the runs added for a study of the band edges with spin–orbit coupling (methods run: r²SCAN, r²SCAN+SOC) used 11 vCPU-minutes.", "A calculation may also rest on runs that weren't added for it."]}}